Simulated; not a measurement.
{"formula": "Mg3ReH7", "space_group": "P6_3/mmc", "property": "surface energy and band edges", "of": {"face": "(2 1 -3 0)", "termination": "half a plane of H, with 2 H (out of Mg2H3) at 0.27 Å, Mg2H (out of Mg2H3) at 0.80 Å, half a plane of H at 1.06 Å and Mg2Re2 at 1.33 Å beneath it as cut"}, "method": {"name": "r²SCAN on a slab, with HSE06 for the band edges that are marked so", "program": "dft", "known_error": "In our tests on ten faces, ionisation energies were on average 0.4 eV off in HSE06 and 0.8 in r²SCAN, and up to 1.1 and 1.7 too low (MgO), and seven faces' affinities 0.3 and 0.4 eV off on average, and up to 0.9 and 1.2; the surface energy is untested."}, "notes": ["The band edges are the crystal's own, and leave out the face's states in the gap.", "The cut isn't flat, but goes round some atoms.", "The cut breaks 8.9 Mg–H (2.23 Å) bonds per nm², besides 17.8 Mg–H (2.43 Å) contacts, for the two new faces together.", "The slab is bare and stoichiometric. A learned potential (PET-OMat) chose its cut and starting positions, from which r²SCAN relaxed it, with its middle held. A reconstruction may have been missed.", "The values leave out spin–orbit coupling.", "The remaining notes are on the crystal's structure and ground state.", "The gap in r²SCAN is typically 20 to 30% too narrow, by our tests."], "caution": "Some of these results are doubtful; see the notes after them.", "structure": {"cell": {"a": 4.822, "c": 10.553}, "sites": [["Mg", "2b", 0, 0, 0.25], ["Mg", "4f", "1/3", "2/3", 0.0686], ["Re", "2a", 0, 0, 0], ["H", "2c", "1/3", "2/3", 0.25], ["H", "12k", 0.1685, 0.337, 0.5981]], "relaxed_in": "r²SCAN", "starting_structure": "a calculated one from the Materials Project", "slab": {"atoms": 242, "thickness_A": 17.4, "surface_cell": {"a": 10.55, "b": 12.76, "gamma": 90.0}}}, "values": {"surface_energy_J_per_m2": 0.58, "ionisation_energy_eV": 4.9, "electron_affinity_eV": 1.89, "ionisation_energy_hse06_eV": 5.34, "electron_affinity_hse06_eV": 1.68, "gap_at_face_eV": 2.51, "filled_surface_states_above_valence_top_eV": 0.49, "tensile_surface_stress_averaged_over_directions_N_per_m": 0.4, "outer_atoms_move_out_from_slab_middle_A": {"H": 0.03}}, "ground_state": {"method": "r²SCAN", "program": "dft", "energy_above_hull_meV_per_atom": 0, "magnetic_order": "none"}, "notes_on_the_results": {"notes": ["Relaxing forms new Mg–H bonds of 2.04 Å in place of severed ones.", "The surface energy isn't converged with thickness: a thinner slab gives 0.65 J/m².", "Relaxed in a learned potential, the crystal itself gains a little by distorting, which may have lowered this surface energy by up to 0.03 J/m²."]}, "run_times": {"this_property": ["The learned potential PET-OMat, first guess at the structure, which DFT may not use (22 atoms): 8 s on 4 vCPUs (AMD EPYC).", "The learned potential PET-OMat, screening and relaxations of candidate slabs, 5 runs: from 9 s (at most 128 atoms) to 6.8 min (at most 200 atoms, 4 faces) on 16 vCPUs, summing to 20 min.", "r²SCAN relaxation in a fixed cell, 6 runs (cell with vacuum): from 25 s (66 atoms, 8 k-points, 5 steps) to 2.3 min (242 atoms, 4 k-points, 8 steps) on 16 vCPUs, summing to 5.8 min.", "r²SCAN single point, 8 runs (cell with vacuum): from 12 s (66 atoms, 10 k-points) to 55 s (242 atoms, 4 k-points) on 16 vCPUs, summing to 3.4 min.", "r²SCAN single point, 4 runs: from 9 s (22 atoms, 60 k-points) to 18 s (66 atoms, 6 k-points, cell with vacuum) on 4 vCPUs (AMD EPYC), summing to 53 s.", "r²SCAN single point with band energies, 3 runs (cell with vacuum): from 35 s (110 atoms, 10 k-points, bands at 18 k-points) to 2.5 min (242 atoms, 4 k-points, bands at 12 k-points) on 16 vCPUs, summing to 4.5 min.", "r²SCAN single point with band energies, 2 runs (22 atoms, bands at 1 k-point): 6 s (32 k-points) and 7 s (50 k-points) on 4 vCPUs (AMD EPYC).", "HSE06 single point with band energies (22 atoms, 32 k-points, bands at 2 k-points): 13 s on 16 vCPUs (AMD EPYC).", "HSE06 single point, 3 runs (cell with vacuum): from 41 s (66 atoms, 6 k-points) to 2.5 min (154 atoms, 2 k-points) on 16 vCPUs (AMD EPYC), summing to 4.7 min.", "Together these used 10 vCPU-hours.", "These runs were for 3 cuts of its faces together."]}}